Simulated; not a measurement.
{"formula": "Ru2I5Cl", "space_group": "Amm2", "property": "plasma frequency and Fermi velocity", "method": {"name": "r²SCAN+rVV10", "program": "The DFT code and BoltzTraP2 26.3.1", "known_error": "In our tests on 28 metals, its plasma frequencies missed the measured ones by 13% in the median and were mostly too high, most of all in the magnets Fe and FeSn, at 1.7 and 2.6 times the measured."}, "notes": ["BoltzTraP2 interpolated the bands from 348 irreducible k-points. The sums over the Fermi surface are at 300 K, without spin–orbit coupling. The plasma frequency is Drude's, unscreened. All electrons are taken to have one mean free path λ, which isn't calculated. Correlations that make electrons heavier are left out.", "The remaining notes are on the crystal's structure and ground state.", "The ground state's two gaps alone don't show whether spin–orbit coupling has inverted the bands."], "caution": "Some of these results are doubtful; see the notes after them.", "values": {"plasma_frequency_eV": 0.29, "rms_fermi_velocity_1e5_m_per_s": 1.11, "resistivity_times_mean_free_path_1e-16_ohm_m2": 798, "lowest_plasma_frequency_eV": 0.28, "highest_plasma_frequency_eV": 0.3, "resistivity_times_mean_free_path_along_best_axis_1e-16_ohm_m2": 728, "resistivity_times_mean_free_path_along_worst_axis_1e-16_ohm_m2": 904}, "structure": {"cell": {"a": 6.106, "b": 12.088, "c": 6.826}, "sites": [["Ru", "4c", 0.2786, 0, 0], ["I", "2a", 0, 0, 0.3053], ["I", "4d", 0, 0.1509, 0.8372], ["I", "4e", 0.5, 0.1611, 0.1715], ["Cl", "2b", 0.5, 0, 0.7145]], "relaxed_in": "r²SCAN+rVV10", "starting_structure": "a calculated one from the Open Quantum Materials Database"}, "ground_state": {"method": "r²SCAN+rVV10", "program": "dft", "energy_above_hull_meV_per_atom": 12, "magnetic_order": "none"}, "notes_on_the_results": {"notes": ["The plasma frequency is 0.30 eV along b, 0.28 along a and 0.28 along c, with a root mean square of 0.29. On their own k-mesh, these sums have 0.080 states per eV and atom at the Fermi level.", "The resistivity times λ is 728 × 10⁻¹⁶ Ω m² along b, 781 along c and 904 along a, with a harmonic mean of 798.", "In this method it has few carriers, whose number rests on a slight overlap of the bands, so these figures are only rough.", "The remaining notes are on the crystal's structure and ground state.", "The ground state's bands, in r²SCAN+rVV10, touch or overlap only slightly, and that functional can close a real gap."]}, "run_times": {"this_property": ["r²SCAN+rVV10 single point with band energies, 5 runs (8 atoms, 200 k-points): from 11 s (bands at 60 k-points) to 39 s (bands at 320 k-points) on 16 vCPUs, summing to 1.8 min.", "BoltzTraP2, band interpolation and Boltzmann transport, 3 runs (8 atoms, 4 bands): from 3 s (60 irreducible k-points) to 3 s (348 irreducible k-points) on 4 vCPUs (AMD EPYC), summing to 9 s.", "Together these used 30 vCPU-minutes."]}}